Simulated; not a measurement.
{"formula": "ScZr3Zn8", "space_group": "P3m1", "property": "Bader charges", "method": {"name": "r²SCAN, with Bader's analysis of the density", "program": "our DFT code", "known_error": "In our tests on over 100 crystals, our DFT code's and VASP's mean charges of an element differed by 0.01 e in the median, and by about 0.3 e at most, in perchlorates, where our DFT code's match a calculation with all the electrons."}, "notes": ["A Bader charge is not an oxidation state: in a salt it's usually smaller, and in an alloy it also counts how the atoms share the space.", "Our own script averages the atoms' charges, and gives any maximum of the density on a bond between two like atoms of a non-metal or metalloid to those atoms.", "Electrons between the atoms, as in an electride, count as an atom's unless the density has a maximum there.", "The remaining notes are on the crystal's structure and ground state.", "r²SCAN can give a metal moments that are too large, or that the real one lacks, and can choose the wrong order."], "structure": {"cell": {"a": 5.233, "c": 8.4}, "sites": [["Sc", "1a", 0, 0, 0], ["Zr", "1a", 0, 0, 0.373], ["Zr", "1b", "1/3", "2/3", 0.4976], ["Zr", "1b", "1/3", "2/3", 0.8649], ["Zn", "1c", "2/3", "1/3", 0.4317], ["Zn", "1c", "2/3", "1/3", 0.9325], ["Zn", "3d", 0.4959, 0.5041, 0.1824], ["Zn", "3d", 0.8371, 0.1629, 0.684]], "relaxed_in": "r²SCAN", "starting_structure": "a calculated one from the Alexandria database"}, "values": {"mean_charges_e": {"Sc": 1.39, "Zr": 1.08, "Zn": -0.58}, "mean_basin_volumes_Å3": {"Sc": 12.3, "Zr": 17.3, "Zn": 16.9}}, "ground_state": {"method": "r²SCAN", "program": "our DFT code", "energy_above_hull_meV_per_atom": 25, "magnetic_order": "ferromagnetic"}, "run_times": {"this_property": ["Our DFT code, r²SCAN single point with Bader charges (12 atoms, 450 k-points, spin-polarised): 42 s on 16 vCPUs (AMD EPYC)."]}}